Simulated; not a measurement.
{"formula": "KCuThS3", "space_group": "Cmcm", "property": "effective masses", "method": {"name": "r²SCAN without spin–orbit coupling or phonons, as the bare bands' conductivity masses, averaged over each edge's carriers at 300 K", "program": "The DFT code and BoltzTraP2 26.3.1", "known_error": "We have no test on the bands of thorium, whose masses depend strongly on the functional."}, "notes": ["A carrier's mass is the harmonic mean over directions.", "The distance to the next band is the least at one k-point, among the states within 0.1 eV of the edge.", "In reality an actinide's 5f bands are much changed by spin–orbit coupling and by correlation, which are left out, so the figures for any edge that is made of them are only a rough guide.", "Coordinates of k are in the reciprocal axes of the conventional cell.", "The remaining notes are on the crystal's structure and ground state.", "r²SCAN puts Cu's and Ag's filled d levels too high, so such a compound's gap is typically 0.6 to 1.1 eV too narrow, and can close."], "values": {"electron_mass_mₑ": 1.1, "electron_masses_by_direction_mₑ": {"along a": 0.78, "along b": 1.2, "along c": 1.9}, "electron_density_of_states_mass_mₑ": 1.2, "effective_density_of_conduction_states_at_300_K_per_cm3": 3.1e+19, "conduction_bottom_at": "zone-boundary point k = (0, 1, 0)", "distance_to_the_next_conduction_band_eV": 0.2, "hole_mass_mₑ": 2.1, "hole_masses_by_direction_mₑ": {"along a": 0.91, "along c": 3.3, "along b": 34}, "hole_density_of_states_mass_mₑ": 3.6, "effective_density_of_valence_states_at_300_K_per_cm3": 1.7e+20, "valence_top_at": "Γ", "distance_to_the_next_valence_band_eV": 0.0}, "structure": {"cell": {"a": 4.085, "b": 13.931, "c": 10.594}, "sites": [["K", "4c", 0, 0.256, 0.25], ["Cu", "4c", 0, 0.5314, 0.25], ["Th", "4a", 0, 0, 0], ["S", "4c", 0, 0.936, 0.25], ["S", "8f", 0, 0.3747, 0.5701]], "relaxed_in": "r²SCAN", "starting_structure": "a measured one from the Crystallography Open Database"}, "ground_state": {"method": "r²SCAN", "program": "dft", "energy_above_hull_meV_per_atom": 0, "magnetic_order": "none"}, "run_times": {"this_property": ["r²SCAN single point with band energies, 2 runs (12 atoms, 48 k-points): 14 s (bands at 18 k-points) and 16 s (bands at 42 k-points) on 4 vCPUs (AMD EPYC).", "r²SCAN single point with band energies, 4 runs (12 atoms, 48 k-points): from 13 s (bands at 251 k-points) to 25 s (bands at 320 k-points) on 16 vCPUs (AMD EPYC), summing to 69 s.", "BoltzTraP2, band interpolation and Boltzmann transport (12 atoms, 9 bands, 449 irreducible k-points): 17 s on 4 vCPUs (AMD EPYC).", "Together these used 22 vCPU-minutes."]}}